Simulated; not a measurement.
{"formula": "HfZr2N4", "space_group": "Cmcm", "property": "Seebeck coefficient against doping and temperature", "of": {"carriers": "holes"}, "method": {"name": "Boltzmann equation at a constant relaxation time, on HSE06's bands with spin–orbit coupling, as our own script fitted them to its levels and r²SCAN's", "program": "The DFT code and BoltzTraP2 26.3.1", "known_error": "In our tests on 16 doped crystals with gaps under 1 eV in r²SCAN, it missed 66 measured coefficients by 20 μV/K in the median, and nine in ten by under 70. Our checks add no k-points between the lines that a note describes, so a value can occasionally be off by several times what they show, above all where many bands cross near an edge, as in a supercell."}, "notes": ["Each mass is that of one parabolic band with as many holes and the same conductivity or Seebeck coefficient. Those are of the holes alone, and count the undoped crystal's own among them.", "The values without an axis are for grains of all orientations side by side.", "While one sign of carrier conducts, the coefficient depends on how the relaxation time changes with energy, and not on its length. The second set of values has scattering in proportion to the density of states, which in doped crystals missed measurements by more, nearly always falling short, and sometimes had the wrong sign.", "The highest power factor is sought among the dopings of 10¹⁷ to 10²¹ per cm³ that give the coefficient the carriers' own sign, and leave the Fermi level within 0.5 eV of the gap.", "Doping only moves the Fermi level in the static crystal's bands, which is crude at 10²¹ per cm³. Phonon drag and polarons are left out, and whether the crystal can be so doped or so heated isn't calculated."], "caution": "The crystal's structure or ground state is in some doubt; see the notes after the results.", "values": {"net_doping_per_cm3": [1e+18, 1e+19, 1e+20, 1e+21], "seebeck_coefficient_microvolt_per_K": {"300 K": [509, 315, 146, 42], "600 K": [603, 418, 229, 83], "900 K": [76, 442, 283, 118]}, "seebeck_coefficient_with_scattering_by_density_of_states_microvolt_per_K": {"300 K": [434, 242, 92, 25], "600 K": [523, 351, 171, 49], "900 K": [-161, 344, 223, 70]}, "seebeck_coefficient_by_axis_microvolt_per_K": {"a": {"300 K": [487, 295, 151, 58], "600 K": [574, 440, 260, 113], "900 K": [-333, 373, 326, 157]}, "b": {"300 K": [502, 309, 144, 44], "600 K": [594, 418, 231, 93], "900 K": [-66, 430, 293, 137]}, "c": {"300 K": [513, 319, 146, 39], "600 K": [608, 415, 225, 74], "900 K": [362, 456, 274, 104]}}, "conductivity_over_relaxation_time_1e18_per_ohm_m_s": {"300 K": [0.036, 0.35, 3.3, 28], "600 K": [0.032, 0.32, 3.1, 27], "900 K": [0.1, 0.31, 2.9, 27]}, "conductivity_over_relaxation_time_by_axis_1e18_per_ohm_m_s": {"a": {"300 K": [0.011, 0.1, 0.86, 12], "600 K": [0.01, 0.096, 0.95, 12], "900 K": [0.094, 0.12, 1.1, 13]}, "b": {"300 K": [0.015, 0.15, 1.3, 11], "600 K": [0.013, 0.13, 1.2, 11], "900 K": [0.054, 0.13, 1.2, 12]}, "c": {"300 K": [0.081, 0.81, 7.7, 60], "600 K": [0.073, 0.72, 7.0, 58], "900 K": [0.16, 0.68, 6.4, 55]}}, "undoped_seebeck_coefficient_microvolt_per_K": {"600 K": -166, "900 K": -112}, "undoped_seebeck_coefficient_with_scattering_by_density_of_states_microvolt_per_K": {"600 K": -384, "900 K": -291}, "undoped_seebeck_coefficient_by_axis_microvolt_per_K": {"a": {"600 K": -609, "900 K": -427}, "b": {"600 K": -346, "900 K": -235}, "c": {"600 K": 278, "900 K": 221}}, "undoped_conductivity_over_relaxation_time_1e18_per_ohm_m_s": {"600 K": 0.0058, "900 K": 0.11}, "undoped_conductivity_over_relaxation_time_by_axis_1e18_per_ohm_m_s": {"a": {"600 K": 0.0063, "900 K": 0.12}, "b": {"600 K": 0.0034, "900 K": 0.061}, "c": {"600 K": 0.0077, "900 K": 0.14}}, "undoped_carriers_of_each_sign_per_cm3": {"600 K": 6.9e+16, "900 K": 1.3e+18}, "fermi_level_below_the_valence_band_top_eV": {"300 K": [-0.08, -0.02, 0.06, 0.26], "600 K": [-0.23, -0.11, 0.02, 0.25], "900 K": [-0.35, -0.22, -0.04, 0.23]}, "conductivity_mass_in_electron_masses": {"300 K": [0.79, 0.8, 0.86, 1.0], "600 K": [0.89, 0.89, 0.92, 1.0], "900 K": [0.95, 0.95, 0.97, 1.1]}, "seebeck_mass_in_electron_masses": {"300 K": [1.1, 1.1, 1.3, 1.4], "600 K": [1.3, 1.3, 1.3, 1.4], "900 K": [1.4, 1.4, 1.4, 1.5]}, "highest_power_factor_over_relaxation_time_1e10_W_per_m_K2_s": {"300 K": 7.2, "600 K": 20, "900 K": 37}, "doping_at_that_power_factor_per_cm3": {"300 K": 1e+20, "600 K": 4e+20, "900 K": 8e+20}, "seebeck_coefficient_at_that_power_factor_microvolt_per_K": {"300 K": 124, "600 K": 130, "900 K": 131}, "gap_of_these_bands_eV": 0.71}, "structure": {"cell": {"a": 3.112, "b": 10.432, "c": 10.482}, "sites": [["Hf", "4c", 0, 0.1163, 0.25], ["Zr", "8f", 0, 0.3686, 0.0742], ["N", "4a", 0, 0, 0], ["N", "4c", 0, 0.4769, 0.25], ["N", "8f", 0, 0.271, 0.6224]], "relaxed_in": "r²SCAN", "starting_structure": "a calculated one from the Alexandria database"}, "ground_state": {"method": "r²SCAN", "program": "dft", "energy_above_hull_meV_per_atom": 59, "magnetic_order": "none"}, "notes_on_the_results": {"notes": ["The bands are r²SCAN's, corrected by a fit to HSE06's own levels at 41 k-points. Near the edges the fit misses a point that is left out of it by about 3 meV, on average.", "The bands have a gap of 0.71 eV. HSE06 was made self-consistent on a thin k-mesh, which can widen a narrow gap by about 0.05 eV.", "Within 0.3 eV of their top, the valence bands have maxima at Γ (one valley).", "The sums count the calculated bands' states within 1.2 eV of the band edges, with BoltzTraP2's limit on the Fermi function's argument (fd._FD_XMAX) set to 60. For the second set, our script finds the mean squared velocity at each energy in bins of 0.005 meV, on up to eight randomly shifted k-meshes.", "BoltzTraP2 interpolated the bands from 773 k-points that symmetry leaves distinct, and misses further points near the edges by about 1 meV. The crystal's lattice planes lie up to 10.5 Å apart, so each k-point near a band edge was put on a line of 12 across the zone, at right angles to those planes. As a check, the sums were repeated with lines of half as many, and with a Fourier series that is smoother from one line to the next, each time with other random shifts. That changes the given tables of Seebeck coefficients and conductivities by 3% or less, with a coefficient's size taken as at least 86 μV/K and at most 500.", "The undoped crystal's own electrons and holes change the coefficient by 10 μV/K or more up to 10¹⁸ per cm³ at 600 K and up to 10¹⁹ at 900 K, and the second set's often at heavier doping and lower temperature too. Those values hang on the gap, and on giving electrons and holes the same relaxation time.", "The undoped values hang on the gap, and the coefficient above all on the assumption that electrons and holes have the same relaxation time. At 600 K they hold only for a perfect crystal, since a real one's defects can outnumber so few carriers. At 300 K so few carriers cross the gap that they aren't given.", "The remaining notes are on the crystal's structure and ground state.", "In r²SCAN, a gap as narrow as this crystal's is often half the real one, or less."]}, "run_times": {"this_property": ["r²SCAN+SOC single point with band energies, 13 runs (14 atoms, 108 k-points): from 9 s (bands at 4 k-points) to 1.7 min (bands at 90 k-points) on 16 vCPUs, summing to 6.1 min.", "Gaussian-process model of a hybrid's correction to the bands, 3 runs: 1 s each on 4 vCPUs (Intel Xeon), summing to 3 s.", "HSE06+SOC single point with band energies, 2 runs (14 atoms, 24 k-points, light settings): 87 s (bands at 18 k-points) and 1.7 min (bands at 12 k-points) on 16 vCPUs (AMD EPYC).", "BoltzTraP2, band interpolation and Boltzmann transport, 3 runs (14 atoms, 8 bands): from 13 s to 17 s (both of those: 773 irreducible k-points) on 4 vCPUs (AMD EPYC), summing to 47 s.", "BoltzTraP2, band interpolation and search for valleys (14 atoms, 8 bands, 326 irreducible k-points): 4 s on 4 vCPUs (AMD EPYC).", "Together these used 2.5 vCPU-hours."]}}